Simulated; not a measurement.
{"formula": "TlTbIn2Cl6", "space_group": "R3", "property": "band gap", "method": {"name": "HSE06, without phonons or spin–orbit coupling, but for the values that name the coupling", "program": "our DFT code", "known_error": "In our tests on ten halides of Tl or Pb, HSE06 without spin–orbit coupling missed the measured gap by 0.3 eV on average, either way."}, "notes": ["HSE06's band edges were sought on its k-mesh, at points where the ground state's bands lie at or near their edges, and where its own levels pointed to a narrower gap. So a place that symmetry doesn't fix is usually taken from those bands, and is only rough.", "Real 4f levels can lie within the gap, and absorb light below it.", "In our tests on five halides of Tl or Pb, HSE06's gap with the coupling was 0.4 to 1.0 eV narrower than the measured one.", "Coordinates of k are in the reciprocal axes of the conventional cell.", "The remaining notes are on the crystal's structure and ground state.", "Tb is calculated as trivalent, with its 4f electrons held in the core, so their moment and levels are left out. Its PAW file is pslibrary's, regenerated with an added f projector that was set by agreement with VASP.", "The ground state's values with spin–orbit coupling are our DFT code's without it, plus the changes that VASP finds in r²SCAN, since our DFT code can't add it with our PAW files that hold 4f electrons in the core."], "caution": "The crystal's structure or ground state is in some doubt; see the notes after the results.", "structure": {"cell": {"a": 7.97, "c": 16.498}, "sites": [["Tl", "3a", 0, 0, 0], ["Tb", "3a", 0, 0, 0.4674], ["In", "3a", 0, 0, 0.2272], ["In", "3a", 0, 0, 0.7483], ["Cl", "9b", 0.0172, 0.4152, 0.2106], ["Cl", "9b", 0.0809, 0.6662, 0.0273]], "relaxed_in": "r²SCAN+rVV10", "starting_structure": "a calculated one from the Alexandria database"}, "values": {"band_gap_eV": 3.77, "gap_type": "indirect", "valence_top_at": "zone-boundary point k = (0, 0, 1.5)", "conduction_bottom_at": "near k = (0.44, −0.22, 1.33)", "least_direct_gap_eV": 3.89, "least_direct_gap_at": "near k = (0.33, −0.07, 1.44)", "band_gap_with_spin_orbit_eV": 3.61, "least_direct_gap_with_spin_orbit_eV": 3.73}, "ground_state": {"method": "r²SCAN+rVV10", "program": "our DFT code", "energy_above_hull_meV_per_atom": 61, "band_gap_eV": 3.26, "band_gap_with_spin_orbit_eV": 3.1, "magnetic_order_without_4f_moments": "none"}, "notes_on_the_results": {"notes": ["The gap with spin–orbit coupling is HSE06's, less the 0.16 eV that the coupling takes from the gap in VASP's r²SCAN on this structure. That is only an estimate, and may be too wide, since VASP's band edges weren't searched for. The least direct gap with it is estimated in the same way. The coupling can't be added in our DFT code, since our PAW files with 4f electrons in the core are only scalar-relativistic.", "The remaining notes are on the crystal's structure and ground state.", "The crystal's relaxation moved far from the starting structure.", "The ground state's band edges weren't searched for again with spin–orbit coupling, so its gap with that may be too wide."]}, "run_times": {"this_property": ["Our DFT code, HSE06 single point with band energies (10 atoms, 3×3×3 k-mesh, bands at 5 k-points): 49 s on 16 vCPUs (AMD EPYC)."]}}